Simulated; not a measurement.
{"formula": "BaCuScTe2Se", "space_group": "Cmcm", "property": "self-trapping of a carrier as a small polaron", "of": {"carrier": "hole"}, "method": {"name": "r²SCAN+rVV10 supercell at one k-point, searched from several distortions in PBEsol, with the carrier's self-interaction avoided by taking its energy from an orbital of the distorted, neutral cell and its forces from a run with a twentieth of it", "program": "VASP 6.6.1, with our DFT code for the permittivities", "known_error": "In 34 cases in oxides and halides, of which only three were free holes, it agreed with measurement on whether a carrier traps itself."}, "notes": ["A starting distortion around a single atom was calculated for Cu, Te and Se, and for no other element.", "Only a few of the crystal's bonds and sites were distorted, so a trap elsewhere isn't ruled out.", "The values leave out spin–orbit coupling.", "The remaining notes are on the crystal's structure and ground state.", "r²SCAN+rVV10 puts Cu's and Ag's filled d levels too high, so such a compound's gap is typically 0.6 to 1.1 eV too narrow, and can close.", "With spin–orbit coupling a gap in r²SCAN+rVV10 is usually too narrow, so it needn't be nearer the real one than the gap without."], "values": {"trapping_energy_eV": 0.0}, "structure": {"cell": {"a": 4.225, "b": 14.522, "c": 10.556}, "sites": [["Ba", "4c", 0, 0.2656, 0.25], ["Cu", "4c", 0, 0.5277, 0.25], ["Sc", "4a", 0, 0, 0], ["Te", "8f", 0, 0.3652, 0.5535], ["Se", "4c", 0, 0.9393, 0.25]], "relaxed_in": "r²SCAN+rVV10", "starting_structure": "a calculated one from the Open Quantum Materials Database"}, "ground_state": {"method": "r²SCAN+rVV10", "program": "our DFT code", "energy_above_hull_meV_per_atom": 4, "magnetic_order": "none"}, "notes_on_the_results": {"notes": ["The supercell has 48 atoms, and its images lie 9.6 Å apart. In that cell, at one mean-value k-point, away from Γ, VASP relaxed eight starting distortions with PBEsol, in which none bound the hole, and then the likeliest of them with r²SCAN+rVV10. In r²SCAN+rVV10, at that k-point, the undistorted cell's highest filled orbital is 44% on Cu, 32% on Te and 19% on Se, counting only what lies within spheres about the atoms.", "No self-trapped hole was found. From the likeliest starting structure it spread too far to count as localised in both functionals, even when the forces that it exerts on the atoms were artificially increased. So the trapping energy is given as 0. A large polaron, wider than the cell, isn't ruled out."]}, "run_times": {"this_property": ["Our DFT code, r²SCAN single point, 2 runs (12 atoms): 16 s (48 k-points) and 30 s (144 k-points) on 4 vCPUs (AMD EPYC).", "Our DFT code, r²SCAN single point with band energies (12 atoms, 96 k-points, bands at 99 k-points): 16 s on 16 vCPUs (AMD EPYC).", "Our DFT code, r²SCAN single point with band energies (12 atoms, 96 k-points, bands at 8 k-points): 22 s on 4 vCPUs (AMD EPYC).", "Our DFT code, r²SCAN DFPT Γ-point phonons, permittivity and Born charges with their ground state (12 atoms, 96 k-points, 324-point k-mesh for the density and further k-points of its own for the field's response): 3.1 min on 16 vCPUs (AMD EPYC).", "pydefect, finite-size charge corrections: 3 s on 4 vCPUs (AMD EPYC)."]}}